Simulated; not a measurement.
{"material": "HfO2 with Te on 12.5% of the cation sites, stress-free", "wanted": "its permittivity, stiffness and piezoelectric constants", "series": ["HfO2 with 4 X on cation sites, in a cell of 32 formula units, stress-free: the element X changes", "Fluorite oxides with 4 Te on cation sites, in a cell of 32 formula units, stress-free: the host changes", "HfO2 with n Te on cation sites, in a cell of 32 formula units, stress-free: the number n changes"], "method": "Plane-wave PAW DFT in our DFT code, at 0 K, in a neutral periodic cell of 32 formula units, Hf28Te4O64, with a smooth cutoff centred at 570 eV (510 in HSE06). Structures were searched with the learned potential PET-MAD, and relaxed on the forces of r²SCAN+rVV10. The cations are in one fixed quasi-random arrangement. The search for the tetragonal phase leans against forms in which Hf and Zr lose their eighth bond, so such a form can lie lower. The cell's edges are relaxed and its angles held, but for the monoclinic one. Values in r²SCAN, PBEsol, LDA and HSE06 are each relaxed again in that functional, on its own lattice. Gaps are between the last filled and the first empty level on four k-points that include Γ, after a search for lower electronic states. Optical permittivities and Born charges are by perturbation theory, on k-points that our DFT code refines. The ions' harmonic response, the stiffness and the Berry phases are by finite differences on the k-point (¼, ¼, ¼), and in HSE06 on those four points.", "definitions": "Permittivities are relative and at fixed strain, stiffnesses are at fixed field, and piezoelectric constants are the proper ones. All are those of one domain, with no part from moving walls, hopping defects or a change of phase. Axes 1, 2 and 3 are x, y and z, which lie along or near each cell's a, b and c. In the polar phase a is the long axis, and c points along the polarisation as counted from the fluorite structure. The tetragonal phase has a cell like the fluorite's, and its fourfold axis is that of its largest shift, which is usually a. d33f is along c, with the plane across it clamped. A mean is a third of the trace. The effective polar frequency is that at which one vibration with all the Born charges' strength would give the ions' part of the permittivity. The shifts are means along axis 3, for a field or a strain along it, and linearity is tested only there. Coordinations are Hoppe's effective ones.", "known_errors": ["Mean errors of r²SCAN+rVV10 against measurements at room temperature, with marks that were set beforehand: monoclinic and polar fluorites' static permittivity, 17% on 4 values (mark 25%); bulk yttria-stabilised zirconia's static permittivity, 21% on 4 values (mark 20%) and 44% on 1 change with doping, which misses; doped tetragonal and cubic films' static permittivity, 41% on 6 values (mark 25%), which misses; yttria-stabilised zirconia's optical permittivity, 9% on 1 value (mark 10%).", "For HfO2 and its alloys alone, the sizes were off by these amounts: static permittivity −31 to +145% (8 values).", "For ZrO2 and its alloys alone, the sizes were off by these amounts: static permittivity −11 to +27% (6 values); optical permittivity +9% (1 value).", "Laboratories differ by up to about half on these permittivities. Stiffnesses, piezoelectric constants, strained films and uncompensated vacancies weren't checked against measurements.", "Against denser k-meshes, in one or two doped cells, the semilocal permittivities, stiffnesses and e33 moved by 0.2% at most, and the shears' e by under 2%, but the one k-point splits tetragonal HfO2's two equal principal values by up to 6%.", "In 16 polar cells VASP, along our DFT code's patterns of shifts, differed on average by 2.9% in the ions' part of ε33, 3.7% in e33 and 0.6% in C33.", "In 3 doped hafnias, the standard deviation between two or three quasi-random arrangements was 0 to 2% in the monoclinic phase's mean static permittivity, 1 to 5% in the polar one's, 18 to 39% in the tetragonal one's and 7 to 43% in e33.", "In 5 doped zirconias, the standard deviation between two or three quasi-random arrangements was 0 to 1% in the monoclinic phase's mean static permittivity, 1 to 10% in the polar one's, 2 to 7% in the tetragonal one's and 3 to 32% in e33."], "doubts": ["Some of these results are doubtful; see the notes after them."], "phases": {"polar orthorhombic (Pca2₁)": {"mean_static_permittivity": {"r²SCAN+rVV10": 25.5, "r²SCAN": 26.9, "PBEsol": 26.4, "LDA": 24.9, "HSE06": 29.1}, "static_permittivity_11_22_33": {"r²SCAN+rVV10": [27.1, 26.1, 23.3], "r²SCAN": [29.3, 27.1, 24.3], "PBEsol": [26.5, 28.4, 24.4], "LDA": [24.8, 26.9, 23.0], "HSE06": [36.3, 26.4, 24.5]}, "mean_optical_permittivity": {"r²SCAN+rVV10": 5.0, "r²SCAN": 4.97, "PBEsol": 5.48, "LDA": 5.5, "HSE06": 4.65}, "e33_C_per_m2": {"r²SCAN+rVV10": -0.78, "r²SCAN": -0.65, "PBEsol": -0.83, "LDA": -0.98, "HSE06": -0.56}, "e31_C_per_m2": {"r²SCAN+rVV10": -1.55, "r²SCAN": -1.74, "PBEsol": -1.58, "LDA": -1.4, "HSE06": -1.59}, "e32_C_per_m2": {"r²SCAN+rVV10": -1.06, "r²SCAN": -1.04, "PBEsol": -1.17, "LDA": -1.17, "HSE06": -0.95}, "e15_C_per_m2": {"r²SCAN+rVV10": -0.41, "r²SCAN": -0.5, "PBEsol": -0.38, "LDA": -0.31, "HSE06": -0.61}, "e24_C_per_m2": {"r²SCAN+rVV10": 0.62, "r²SCAN": 0.63, "PBEsol": 0.56, "LDA": 0.57, "HSE06": 0.58}, "d33_pm_per_V": {"r²SCAN+rVV10": -0.6, "r²SCAN": -0.1, "PBEsol": -0.6, "LDA": -1.2, "HSE06": 0.0}, "d31_pm_per_V": {"r²SCAN+rVV10": -3.5, "r²SCAN": -4.5, "PBEsol": -3.6, "LDA": -2.5, "HSE06": -4.2}, "d32_pm_per_V": {"r²SCAN+rVV10": -1.2, "r²SCAN": -1.0, "PBEsol": -1.5, "LDA": -1.5, "HSE06": -0.9}, "d15_pm_per_V": {"r²SCAN+rVV10": -4.3, "r²SCAN": -5.6, "PBEsol": -4.2, "LDA": -3.2, "HSE06": -7.3}, "d24_pm_per_V": {"r²SCAN+rVV10": 6.4, "r²SCAN": 6.6, "PBEsol": 6.2, "LDA": 6.0, "HSE06": 6.0}, "d33f_pm_per_V": {"r²SCAN+rVV10": -2.12, "r²SCAN": -1.77, "PBEsol": -2.35, "LDA": -2.64, "HSE06": -1.52}, "C11_C22_C33_GPa": {"r²SCAN+rVV10": [370, 363, 367], "r²SCAN": [349, 357, 365], "PBEsol": [354, 353, 355], "LDA": [389, 374, 370], "HSE06": [344, 357, 367]}, "C23_C13_C12_GPa": {"r²SCAN+rVV10": [126, 117, 158], "r²SCAN": [122, 109, 147], "PBEsol": [124, 115, 150], "LDA": [134, 131, 169], "HSE06": [118, 103, 143]}, "C44_C55_C66_GPa": {"r²SCAN+rVV10": [97, 97, 121], "r²SCAN": [95, 91, 114], "PBEsol": [90, 91, 115], "LDA": [95, 99, 126], "HSE06": [97, 90, 104]}, "Hill_bulk_and_shear_moduli_GPa": {"r²SCAN+rVV10": [211, 109], "r²SCAN": [203, 105], "PBEsol": [204, 103], "LDA": [222, 110], "HSE06": [199, 104]}, "gap_eV": {"r²SCAN+rVV10": 3.69, "r²SCAN": 3.73, "PBEsol": 3.3, "LDA": 3.25, "HSE06": 4.56}, "lattice_constants_A": {"r²SCAN+rVV10": [5.289, 5.051, 5.058], "r²SCAN": [5.305, 5.065, 5.075], "PBEsol": [5.281, 5.052, 5.06], "LDA": [5.234, 5.012, 5.015], "HSE06": [5.301, 5.067, 5.077]}, "what_explains_them_in_r²SCAN+rVV10": {"volume_per_cation_site_A3": 33.78, "density_g_per_cm3": 10.033, "by_element": {"Te": {"coordination": 4.7, "bond_A": 2.07, "bader_charge_e": 2.48, "mean_born_charge_e": 5.54, "shift_against_O_pm_per_MV_per_cm": 0.68, "shift_against_O_pm_per_percent_of_strain": -1.12}, "Hf": {"coordination": 6.8, "bond_A": 2.135, "bader_charge_e": 2.73, "mean_born_charge_e": 5.27, "shift_against_O_pm_per_MV_per_cm": 0.71, "shift_against_O_pm_per_percent_of_strain": -0.76}, "O": {"coordination": 3.3, "bond_A": 2.128, "bader_charge_e": -1.35, "mean_born_charge_e": -2.65}}, "largest_shear_stress_that_the_held_shape_leaves_GPa": 0.7, "anions'_mean_polar_shift_A": 0.264, "effective_polar_frequency_per_cm": 283, "ions'_part_of_the_permittivity_33": {"linear": 18.4, "between fields of ±1 MV/cm": 18.4}, "with_the_ions_clamped": {"e33_C_per_m2": 0.63, "C33_GPa": 429}, "ions'_part_of_e33_C_per_m2": {"linear": -1.41, "between strains of ±0.5%": -1.41}}}, "tetragonal (P4₂/nmc)": {"mean_static_permittivity": {"r²SCAN+rVV10": 31.7, "r²SCAN": 35.5, "PBEsol": 46.9, "LDA": 43.7, "HSE06": 34.3}, "static_permittivity's_principal_values": {"r²SCAN+rVV10": [21.8, 34.9, 38.4], "r²SCAN": [22.1, 35.8, 48.7], "PBEsol": [23.3, 37.8, 79.7], "LDA": [23.5, 36.9, 70.8], "HSE06": [21.4, 33.8, 47.7]}, "mean_optical_permittivity": {"r²SCAN+rVV10": 4.88, "r²SCAN": 4.81, "PBEsol": 5.36, "LDA": 5.42, "HSE06": 4.51}, "Hill_bulk_and_shear_moduli_GPa": {"r²SCAN+rVV10": [149, 68]}, "gap_eV": {"r²SCAN+rVV10": 3.99, "r²SCAN": 3.98, "PBEsol": 3.44, "LDA": 3.43, "HSE06": 4.89}, "lattice_constants_A": {"r²SCAN+rVV10": [5.26, 5.141, 5.096], "r²SCAN": [5.301, 5.165, 5.105], "PBEsol": [5.253, 5.127, 5.1], "LDA": [5.183, 5.083, 5.056], "HSE06": [5.298, 5.166, 5.108]}, "share_of_Hf_and_Zr_with_eight_bonds_of_those_that_vacancies_allow": {"r²SCAN+rVV10": 0.29, "r²SCAN": 0.11, "PBEsol": 0.21, "LDA": 0.39, "HSE06": 0.11}, "what_explains_them_in_r²SCAN+rVV10": {"volume_per_cation_site_A3": 34.44, "density_g_per_cm3": 9.841, "by_element": {"Te": {"coordination": 4.0, "bond_A": 2.02, "bader_charge_e": 2.48, "mean_born_charge_e": 5.12, "shift_against_O_pm_per_MV_per_cm": 0.6}, "Hf": {"coordination": 6.4, "bond_A": 2.123, "bader_charge_e": 2.73, "mean_born_charge_e": 5.25, "shift_against_O_pm_per_MV_per_cm": 1.39}, "O": {"coordination": 3.1, "bond_A": 2.115, "bader_charge_e": -1.35, "mean_born_charge_e": -2.62}}, "largest_shear_stress_that_the_held_shape_leaves_GPa": 1.4, "anions'_mean_tetragonal_shift_along_a_b_c_A": [0.3, 0.01, 0.04], "effective_polar_frequency_per_cm": 241, "ions'_part_of_the_permittivity_33": {"linear": 29.8, "between fields of ±1 MV/cm": 30.4}}}, "monoclinic (P2₁/c)": {"mean_static_permittivity": {"r²SCAN+rVV10": 21.0, "r²SCAN": 21.4, "PBEsol": 22.0, "LDA": 21.1, "HSE06": 21.0}, "static_permittivity's_principal_values": {"r²SCAN+rVV10": [17.8, 21.4, 23.8], "r²SCAN": [18.2, 22.0, 24.2], "PBEsol": [19.0, 22.6, 24.5], "LDA": [18.2, 21.6, 23.6], "HSE06": [17.3, 21.2, 24.7]}, "mean_optical_permittivity": {"r²SCAN+rVV10": 4.83, "r²SCAN": 4.79, "PBEsol": 5.27, "LDA": 5.3, "HSE06": 4.47}, "Hill_bulk_and_shear_moduli_GPa": {"r²SCAN+rVV10": [206, 92]}, "gap_eV": {"r²SCAN+rVV10": 3.4, "r²SCAN": 3.46, "PBEsol": 3.06, "LDA": 2.99, "HSE06": 4.3}, "lattice_constants_A": {"r²SCAN+rVV10": [5.346, 5.142, 5.178], "r²SCAN": [5.366, 5.161, 5.184], "PBEsol": [5.341, 5.142, 5.179], "LDA": [5.292, 5.097, 5.14], "HSE06": [5.364, 5.169, 5.182]}, "what_explains_them_in_r²SCAN+rVV10": {"angles_deg": [90.0, 90.0, 99.1], "volume_per_cation_site_A3": 35.13, "density_g_per_cm3": 9.648, "by_element": {"Te": {"coordination": 4.3, "bond_A": 2.046, "bader_charge_e": 2.49, "mean_born_charge_e": 5.53, "shift_against_O_pm_per_MV_per_cm": 1.04}, "Hf": {"coordination": 6.8, "bond_A": 2.131, "bader_charge_e": 2.73, "mean_born_charge_e": 5.21, "shift_against_O_pm_per_MV_per_cm": 0.54}, "O": {"coordination": 3.3, "bond_A": 2.126, "bader_charge_e": -1.35, "mean_born_charge_e": -2.62}}, "effective_polar_frequency_per_cm": 313, "ions'_part_of_the_permittivity_33": {"linear": 18.7, "between fields of ±1 MV/cm": 18.7}}}}, "changes": {"from": "HfO2, stress-free", "the polar phase's mean static permittivity": {"r²SCAN+rVV10": 4.6, "r²SCAN": 5.3, "PBEsol": 4.1, "LDA": 3.8, "HSE06": 8.3, "methods_agree_on_the_sign": "yes"}, "the polar phase's e33, in C/m²": {"r²SCAN+rVV10": 0.62, "r²SCAN": 0.62, "PBEsol": 0.51, "LDA": 0.49, "HSE06": 0.74, "methods_agree_on_the_sign": "yes"}, "the polar phase's d33 with its plane clamped, in pm/V": {"r²SCAN+rVV10": 1.3, "r²SCAN": 1.33, "PBEsol": 1.07, "LDA": 1.0, "HSE06": 1.59, "methods_agree_on_the_sign": "yes"}, "the tetragonal phase's mean static permittivity": {"r²SCAN+rVV10": -47.9, "r²SCAN": -86.6, "PBEsol": -38.5, "LDA": -12.5, "HSE06": -47.0, "methods_agree_on_the_sign": "yes"}, "the monoclinic phase's mean static permittivity": {"r²SCAN+rVV10": 3.7, "r²SCAN": 3.8, "PBEsol": 3.8, "LDA": 3.6, "HSE06": 4.0, "methods_agree_on_the_sign": "yes"}}, "r²SCAN+rVV10_structure_of_the_polar_phase": {"cell_A": [[10.578, 0.0, 0.0], [0.0, 10.102, 0.0], [0.0, 0.0, 10.117]], "fractional_positions": {"Te": "0.9786 0.0076 0.9909; 0.7708 0.5056 0.7449; 0.4814 0.5028 0.4876; 0.5251 0.2400 0.2474", "Hf": "0.9829 0.9917 0.5031; 0.0197 0.7609 0.7516; 0.0175 0.7579 0.2486; 0.9838 0.4853 0.0019; 0.9885 0.4904 0.4992; 0.0212 0.2639 0.7514; 0.0134 0.2572 0.2540; 0.7606 0.9865 0.7496; 0.7694 0.9830 0.2500; 0.7337 0.7563 0.0034; 0.7338 0.7640 0.4976; 0.7690 0.4924 0.2533; 0.7354 0.2643 0.9960; 0.7363 0.2629 0.5060; 0.4809 0.9859 0.9981; 0.4825 0.9898 0.5020; 0.5097 0.7575 0.7496; 0.5200 0.7637 0.2480; 0.4820 0.4868 0.0073; 0.5135 0.2579 0.7497; 0.2660 0.9916 0.7502; 0.2646 0.9871 0.2503; 0.2344 0.7543 0.0002; 0.2304 0.7603 0.5009; 0.2685 0.4876 0.7518; 0.2582 0.4883 0.2493; 0.2367 0.2587 0.0010; 0.2321 0.2577 0.5041", "O": "0.8623 0.8533 0.8752; 0.8825 0.8544 0.6272; 0.8682 0.8581 0.3808; 0.8666 0.8344 0.1378; 0.9396 0.5881 0.8169; 0.8122 0.5898 0.5737; 0.9324 0.5913 0.3235; 0.8132 0.5812 0.0572; 0.8851 0.3324 0.8873; 0.8894 0.3584 0.6257; 0.8708 0.3517 0.3784; 0.8830 0.3568 0.1322; 0.9371 0.0841 0.8177; 0.8166 0.0906 0.5744; 0.9331 0.0862 0.3176; 0.8144 0.0877 0.0666; 0.6119 0.8886 0.8755; 0.6310 0.8955 0.6244; 0.6200 0.8984 0.3753; 0.6308 0.8969 0.1242; 0.6859 0.6716 0.8023; 0.5622 0.6719 0.5554; 0.6878 0.6691 0.3142; 0.5675 0.6585 0.0694; 0.6021 0.3760 0.8909; 0.6422 0.3789 0.6411; 0.6410 0.4181 0.3907; 0.6356 0.3928 0.1313; 0.6828 0.1510 0.8271; 0.5652 0.1589 0.5641; 0.6883 0.1618 0.3164; 0.5659 0.1554 0.0793; 0.3665 0.8530 0.8751; 0.3817 0.8558 0.6266; 0.3672 0.8509 0.3752; 0.3879 0.8534 0.1229; 0.4376 0.5870 0.8211; 0.3155 0.5939 0.5735; 0.4380 0.5895 0.3189; 0.3170 0.5894 0.0745; 0.3641 0.3581 0.8817; 0.3646 0.3326 0.6405; 0.3463 0.3726 0.3868; 0.3774 0.3526 0.1276; 0.4327 0.0873 0.8198; 0.3137 0.0821 0.5610; 0.4399 0.0750 0.3100; 0.3131 0.0856 0.0672; 0.1234 0.8941 0.8733; 0.1314 0.8955 0.6262; 0.1150 0.8939 0.3780; 0.1467 0.8760 0.1357; 0.1842 0.6591 0.8193; 0.0638 0.6620 0.5713; 0.1816 0.6545 0.3274; 0.0658 0.6543 0.0715; 0.1217 0.3973 0.8754; 0.1309 0.3987 0.6254; 0.1098 0.3905 0.3753; 0.1309 0.3911 0.1266; 0.1838 0.1602 0.8188; 0.0648 0.1605 0.5703; 0.1847 0.1585 0.3144; 0.0609 0.1697 0.0596"}}, "notes_on_the_results": {"doubts": ["The methods disagree widely on the polar phase's e33, in C/m²: from -0.98 to -0.56.", "In every method the tetragonal cell has distorted with the cell's own period, and only 11 to 39% of the Hf and Zr that could have eight bonds keep them. That can halve its permittivity."]}, "run_times": ["one phase's search with PET-MAD, and its r²SCAN+rVV10 relaxations in our DFT code, 6 runs (96 atoms): 166 to 1,237 s each on 8 vCPUs (AMD EPYC).", "r²SCAN+rVV10 relaxations and responses to fields and strains, for 3 phases, in our DFT code (96 atoms): 4,449 s on 16 vCPUs (AMD EPYC).", "the phases relaxed again in r²SCAN, in our DFT code, with steps from PET-MAD (96 atoms): 289 s on 8 vCPUs (AMD EPYC).", "r²SCAN relaxations and responses to fields and strains, for 3 phases, in our DFT code (96 atoms): 2,907 s on 16 vCPUs (AMD EPYC).", "the phases relaxed again in PBEsol, in our DFT code, with steps from PET-MAD (96 atoms): 272 s on 8 vCPUs (AMD EPYC).", "PBEsol relaxations and responses to fields and strains, for 3 phases, in our DFT code (96 atoms): 1,922 s on 16 vCPUs (AMD EPYC).", "the phases relaxed again in LDA, in our DFT code, with steps from PET-MAD (96 atoms): 283 s on 8 vCPUs (AMD EPYC).", "LDA relaxations and responses to fields and strains, for 3 phases, in our DFT code (96 atoms): 1,784 s on 16 vCPUs (AMD EPYC).", "HSE06 relaxations and responses to fields and strains, for 3 phases, in our DFT code (96 atoms): 610 s on one H200."]}